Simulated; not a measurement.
{"formula": "AlAsO4", "space_group": "I-4", "property": "surface energy and band edges", "of": {"face": "(1 1 2)", "terminations": ["2 O, with AlAs at 0.33 Å beneath it as cut", "2 O, with AlAs at 1.63 Å beneath it as cut"]}, "method": {"name": "r²SCAN on a slab", "program": "dft"}, "notes": ["The cut breaks 2.7 Al–O (1.75 Å) and 2.7 As–O (1.67 Å) bonds per nm², for the two new faces together.", "The slab's two sides differ, so its energy and stress are their means, and any pair of numbers is in the order of the terminations.", "The slab is bare and stoichiometric. A learned potential (PET-OMat) chose its cut.", "The remaining notes are on the crystal's structure and ground state.", "A real form can lie above another if it is made at high pressure or temperature. DFT can also misrank two forms, as r²SCAN puts rutile above anatase, and hcp Co above bcc.", "The gap in r²SCAN is typically 20 to 30% too narrow, by our tests."], "caution": "Some of these results are doubtful; see the notes after them.", "structure": {"cell": {"a": 5.088, "c": 7.556}, "sites": [["Al", "2a", 0, 0, 0], ["As", "2c", 0, 0.5, 0.25], ["O", "8g", 0.1268, 0.2587, 0.126]], "relaxed_in": "r²SCAN", "starting_structure": "a calculated one from the Materials Project", "slab": {"atoms": 42, "thickness_A": 18.2, "surface_cell": {"a": 5.22, "b": 7.2, "gamma": 90.0}}}, "values": {"mean_surface_energy_J_per_m2": null, "ionisation_energy_eV": null, "electron_affinity_eV": null}, "ground_state": {"method": "r²SCAN", "program": "dft", "energy_above_hull_meV_per_atom": 13, "magnetic_order": "none"}, "notes_on_the_results": {"notes": ["As cut, the slab has an electric field inside, from a polar cut or from charge that passes between its sides, and it wasn't relaxed. Another termination of this face needn't have one. Such a field tilts a slab's levels, and makes its energy depend on its thickness. So its figures are unreliable, and none is given as a value.", "The remaining notes are on the crystal's structure and ground state.", "The crystal lies 13 meV per atom above another structure of this formula, a measured one (COD 9008401) in space group P3_221."], "on_the_method": {"known_error": "None applies, since it gives no value."}}, "run_times": {"this_property": ["The learned potential PET-OMat, first guess at the structure, which DFT may not use (6 atoms): 9 s on 4 vCPUs (AMD EPYC).", "The learned potential PET-OMat, screening and relaxations of candidate slabs, 4 runs (at most 128 atoms): from 81 s (1 face) to 6.6 min (12 faces) on 16 vCPUs, summing to 12 min.", "r²SCAN relaxation in a fixed cell, 4 runs (12 k-points, cell with vacuum): from 14 s (30 atoms, 5 steps) to 30 s (42 atoms, 6 steps) on 16 vCPUs (AMD EPYC), summing to 96 s.", "r²SCAN single point, 7 runs: from 7 s (6 atoms, 120 k-points) to 27 s (30 atoms, 12 k-points, cell with vacuum) on 4 vCPUs (AMD EPYC), summing to 96 s.", "r²SCAN single point, 13 runs: from 12 s (30 atoms, 12 k-points, cell with vacuum) to 6.0 min (72 atoms, 77 k-points, cell with vacuum) on 16 vCPUs (AMD EPYC), summing to 16 min.", "r²SCAN single point with band energies, 2 runs (42 atoms, 12 k-points, cell with vacuum): 45 s (bands at 22 k-points) and 45 s (bands at 29 k-points) on 16 vCPUs (AMD EPYC).", "r²SCAN single point with band energies (6 atoms, 4×4×4 k-mesh, bands at 1 k-point): 5 s on 4 vCPUs (AMD EPYC).", "HSE06 single point (6 atoms, 4×4×4 k-mesh): 7 s on 16 vCPUs (AMD EPYC).", "HSE06 single point, 2 runs (30 atoms, 6 k-points, cell with vacuum): 37 to 39 s each on 16 vCPUs (AMD EPYC).", "Together these used 8.6 vCPU-hours.", "These runs were for 5 cuts of its faces together."]}}